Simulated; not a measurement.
{"formula": "RbInThBr6", "space_group": "P-31c", "property": "refractive index and optical absorption", "method": {"name": "r²SCAN+rVV10 by independent particles, moved to HSE06's gap, without excitons, local fields, phonons or spin–orbit coupling", "program": "dft", "known_error": "In our tests on 54 crystals with direct gaps over 1.2 eV, it missed the refractive index measured below the gap by 3% on average, while Abbe numbers were about a quarter too high, and absorption near the edge was often only half the measured."}, "notes": ["The onsets rest on HSE06's gap, which is too narrow in such halides, and leave out excitons, which lower a real edge and so take back part of that error. In our tests on five, that gap lay from 1.5 eV under the measured edge of absorption to 0.3 above it.", "The remaining notes are on the crystal's structure and ground state.", "The gap of a halide in r²SCAN+rVV10 is typically 25 to 35% too narrow, by our tests.", "With spin–orbit coupling a gap in r²SCAN+rVV10 is usually too narrow, so it needn't be nearer the real one than the gap without."], "caution": "Some of these results are doubtful; see the notes after them.", "values": {"refractive_index_at_long_wavelengths": 1.81, "electronic_permittivity": 3.29, "refractive_index_at_589_nm": 1.86, "refractive_index_at_589_nm_by_polarisation": {"across c": 1.89, "along c": 1.81}, "birefringence_at_long_wavelengths": 0.062, "birefringence_at_589_nm": 0.074, "abbe_number": 23, "onset_of_direct_absorption_at_1_per_μm_eV": 4.41, "onset_above_band_gap_eV": 0.01, "onset_of_direct_absorption_at_10_per_μm_eV": 4.56, "direct_absorption_at_589_nm_per_μm": 0, "efficiency_of_an_ideal_solar_cell_0.5_μm_thick_by_direct_absorption_percent": 0.0}, "structure": {"cell": {"a": 8.111, "c": 12.941}, "sites": [["Rb", "2b", 0, 0, 0], ["In", "2c", "1/3", "2/3", 0.25], ["Th", "2d", "2/3", "1/3", 0.25], ["Br", "12i", 0.0381, 0.3841, 0.6257]], "relaxed_in": "r²SCAN+rVV10", "starting_structure": "a calculated one from the Alexandria database"}, "ground_state": {"method": "r²SCAN+rVV10", "program": "dft", "energy_above_hull_meV_per_atom": 58, "magnetic_order": "none"}, "notes_on_the_results": {"notes": ["Every transition is moved up by 0.99 eV, which makes the least direct gap 4.41 eV, as in HSE06. That is also its band gap, to within 0.02 eV.", "The transition across r²SCAN+rVV10's least direct gap, at M, is forbidden or nearly so: its Kane energy 2|p|²/m is under 0.01 eV. The first transition at that point whose mean Kane energy is 1 eV or more lies 0.66 eV higher.", "Some polarisation reaches 1 per μm at 4.41 eV, and at 4.53 eV all of them do, a spread of 0.11 eV. By axis, it is first reached at 4.41 eV across c and 4.51 eV along c. In between, the strongest absorption falls back to 0.21 per μm, at 4.48 eV.", "Up to 11 eV, the mean ε₂, smoothed by 0.1 eV, has peaks of 4.6 at 5.1 eV, 4.3 at 6.0 eV, 5.2 at 7.4 eV and 4.4 at 9.5 eV.", "Spin–orbit coupling, which is left out, narrows the least direct gap by 0.08 eV, and may move the onsets by as much."]}, "run_times": {"this_property": ["HSE06 single point with band energies (18 atoms, 12 k-points, bands at 3 k-points): 71 s on 16 vCPUs (Intel Xeon).", "r²SCAN+rVV10 single point with independent-particle optics (18 atoms, 24 k-points, 222 bands, k·p interpolation between the k-points): 2.5 min on 4 vCPUs (Intel Xeon).", "r²SCAN+rVV10 single point with independent-particle optics (18 atoms, 24 k-points, 1 k-point for the optics, 72 empty bands): 83 s on 4 vCPUs (Intel Xeon).", "Together these used 34 vCPU-minutes."]}}